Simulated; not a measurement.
{"formula": "Ag3SeF8", "space_group": "C222", "property": "electric field gradients and quadrupole couplings", "method": {"name": "r²SCAN", "program": "dft", "known_error": "In our tests on 74 crystals, none a known magnet or with a U, 83 quadrupole couplings lay typically 10% from the measured ones, but small ones can be far off, and in four salts with nearly degenerate d orbitals Fe's Mössbauer splittings were mostly 1.6 to 3 times too large."}, "notes": ["The gradients are for atoms at rest. Vzz is the tensor's principal value of largest size. A site's number counts its element's sites in the structure's order.", "The gradients are those of the magnetic state, whose order, uneven filling of the orbitals or slight distortion can give a site a gradient or an asymmetry that the structure's symmetry forbids. Where it makes a site's atoms differ, the largest is given.", "The remaining notes are on the crystal's structure and ground state.", "Without a U, r²SCAN can turn an insulating oxide or halide with moments into a metal.", "r²SCAN can give a metal moments that are too large, or that the real one lacks, and can choose the wrong order."], "caution": "Some of these results are doubtful; see the notes after them.", "values": {"sites": {"Ag1": {"Vzz_1e21_V_per_m2": -2.04, "asymmetry": 0.18, "Vzz_axis": "along c"}, "Ag2": {"Vzz_1e21_V_per_m2": 2.46, "asymmetry": 0.59, "Vzz_axis": "at 65° to its shortest bond (to F)"}, "Se": {"Vzz_1e21_V_per_m2": 3.4, "asymmetry": 0.06}, "F1": {"Vzz_1e21_V_per_m2": -10.9, "asymmetry": 0.27}, "F2": {"Vzz_1e21_V_per_m2": 11.3, "asymmetry": 0.78}, "F3": {"Vzz_1e21_V_per_m2": 12.3, "asymmetry": 0.06}}}, "structure": {"cell": {"a": 5.577, "b": 10.938, "c": 6.91}, "sites": [["Ag", "2a", 0, 0, 0], ["Ag", "4k", 0.25, 0.25, 0.7607], ["Se", "2d", 0, 0, 0.5], ["F", "4g", 0, 0.1954, 0], ["F", "4h", 0, 0.1817, 0.5], ["F", "8l", 0.2373, 0.0118, 0.7028]], "relaxed_in": "r²SCAN", "starting_structure": "a calculated one from the Alexandria database"}, "ground_state": {"method": "r²SCAN", "program": "dft", "energy_above_hull_meV_per_atom": 112, "magnetic_order": "antiferromagnetic", "kind_of_order_is_decided_in_this_method": false}, "notes_on_the_results": {"notes": ["By Löwdin's projections, Ag1's d orbitals hold 9.66 electrons, and dxy + dx²−y² − (dxz + dyz)/2 − dz² is −0.09, with z along the axis of Vzz; Ag2's d orbitals hold 9.78 electrons, and dxy + dx²−y² − (dxz + dyz)/2 − dz² is −0.08, with z along the axis of Vzz. These counts move charge from anions to cations, so they compare only between sites with like neighbours, and to about 0.03 electron. A positive imbalance makes Vzz more positive, but uneven p orbitals, which aren't counted, often outweigh it.", "At Se, F1, F2 and F3, a coarser mesh of k-points may change the gradient by up to a quarter, or by 0.04 × 10²¹ V/m² where it is small.", "The remaining notes are on the crystal's structure and ground state.", "The magnetic order is undecided, since the lowest states are too close to rank with confidence.", "The ground state's Fermi level lies about 0.2 eV below a gap of about 2.8 eV, with 2 holes between them for every 24 atoms."]}, "run_times": {"this_property": ["r²SCAN single point with electric field gradients, 2 runs (24 atoms, spin-polarised): 70 s (240 k-points) and 4.3 min (432 k-points) on 16 vCPUs (AMD EPYC).", "r²SCAN single point (24 atoms, 240 k-points, spin-polarised): 84 s on 16 vCPUs (AMD EPYC).", "Together these used 1.8 vCPU-hours."]}}